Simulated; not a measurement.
{"formula": "Ta2Nb", "space_group": "P-3m1", "property": "plasma frequency and Fermi velocity", "method": {"name": "r²SCAN", "program": "The DFT code and BoltzTraP2 26.3.1", "known_error": "In our tests on 28 metals, its plasma frequencies missed the measured ones by 13% in the median and were mostly too high, most of all in the magnets Fe and FeSn, at 1.7 and 2.6 times the measured."}, "notes": ["BoltzTraP2 interpolated the bands from 2719 irreducible k-points. The sums over the Fermi surface are at 300 K, without spin–orbit coupling. The plasma frequency is Drude's, unscreened. All electrons are taken to have one mean free path λ, which isn't calculated. Correlations that make electrons heavier are left out."], "structure": {"cell": {"a": 4.67, "c": 2.866}, "sites": [["Ta", "2d", "1/3", "2/3", 0.3097], ["Nb", "1a", 0, 0, 0]], "relaxed_in": "r²SCAN", "starting_structure": "a calculated one from the Open Quantum Materials Database"}, "values": {"plasma_frequency_eV": 6.67, "rms_fermi_velocity_1e5_m_per_s": 5.07, "resistivity_times_mean_free_path_1e-16_ohm_m2": 5.95, "lowest_plasma_frequency_eV": 6.66, "highest_plasma_frequency_eV": 6.67, "resistivity_times_mean_free_path_along_best_axis_1e-16_ohm_m2": 5.94, "resistivity_times_mean_free_path_along_worst_axis_1e-16_ohm_m2": 5.96}, "ground_state": {"method": "r²SCAN", "program": "dft", "energy_above_hull_meV_per_atom": 0, "magnetic_order": "none"}, "notes_on_the_results": {"notes": ["The plasma frequency is 6.67 eV in the ab plane and 6.66 along c, with a root mean square of 6.67. On their own k-mesh, these sums have 1.19 states per eV and atom at the Fermi level.", "The resistivity times λ is 5.96 × 10⁻¹⁶ Ω m² in the ab plane and 5.94 along c, with a harmonic mean of 5.95."]}, "run_times": {"this_property": ["r²SCAN single point with band energies, 6 runs (3 atoms, 1,050 k-points): from 7 s (bands at 182 k-points) to 10 s (bands at 1,103 k-points) on 4 vCPUs (AMD EPYC), summing to 52 s.", "r²SCAN single point with band energies (3 atoms, 1,050 k-points, bands at 2,719 k-points): 10 s on 16 vCPUs (AMD EPYC).", "BoltzTraP2, band interpolation and Boltzmann transport, 4 runs (3 atoms, 4 bands): from 10 s (182 irreducible k-points) to 55 s (2,719 irreducible k-points) on 4 vCPUs (Intel Xeon), summing to 94 s.", "Together these used 12 vCPU-minutes."]}}